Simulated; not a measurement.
{"material": "amorphous Ti₀.₈Hf₀.₂O₂ on GaN", "family": "amorphous insulators on GaN and silicon carbide", "design": {"channel": "GaN", "host": "Ti", "guest": "Hf", "share": 0.2, "nitrogen": 0}, "what": "one periodic stack of amorphous Ti₀.₈Hf₀.₂O₂ and GaN(0001), with two interfaces", "formula": "Ga120Hf7Ti28H18N120O79", "method": "Quenched from the melt with the learned potential PET-MAD, and partly relaxed in r²SCAN with the channel's inner planes held. The barriers use this stack's line-up, HSE06 edges for the channel, and dielectric-dependent PBE0 edges for the vibrating glass. The channel is two mirrored halves, whose backs are capped with hydrogen and face each other across a gap.", "check_against_measurements": {"summary": "Barriers for holes were compared with 18 photoemission values from three groups, mostly of simple oxides on GaN. A change of insulator within one group's values was 0.63 eV off, against 1.03 eV for predicting no change, but among the metal oxides alone it was hardly better than predicting no change. Barriers for electrons failed the same check (1.6 eV off, no better than no change), and oxynitrides, the interface's own dipole and the other properties are unchecked.", "properties": {"barrier for holes": {"bar": "missed, with an error in a change of 0.63 eV, where 0.5 was allowed and predicting no change gives 1.03", "least_change_taken_as_resolved": "0.65 eV"}}, "failed": {"barrier for electrons": "an error in a change of 1.63 eV, against a bar of 0.50 and 1.60 for predicting no change"}}, "known_limit": "Against 12 measured cases on GaN and SiC, ten of this method's conduction edges were within about 0.8 eV, as often high as low. MgO's was about 3 eV too low, and that of an oxide of Al and Ti 1.5 eV too high. So a change in the barrier for electrons between insulators was no better than predicting none.", "caveats": ["By our own rule, a cell is partly crystallised if its cations' strongest Bragg peak is over half a perfect crystal's. Glassy ones have 0.15 to 0.4 of it, and some lie between.", "The hybrid's gaps of these glasses can miss those of real films by about 2 eV either way. Silica's is 9.9 eV against a measured 8.9 (Afanas'ev and Stesmans, 2000), and MgO's barriers on GaN are 2.3 eV for holes and 0.1 for electrons, against a measured 1.2 and 2.8 (Supardan and colleagues, 2019)."], "against_photoemission": "This very pair wasn't compared. In the check's TiO₂ on GaN, the insulator's conduction edge over the channel's valence edge is 0.53 eV above one group's measured value, and the barrier for holes is 0.34 eV above one group's measured value. This design may miss by another amount.", "quench_ps": 13.8, "partly_crystallised": false, "strongest_bragg_peak_of_the_cations": 0.286, "barriers_ev": {"electrons": 0.898, "holes": 0.752}, "r2scan_gap_at_one_k_point_ev": 2.25, "largest_force_left_ev_angstrom": 0.06, "structure_from_learned_potential": {"lattice_angstrom": [[9.567, 5.524, 0.0], [-9.567, 5.524, 0.0], [0.0, 0.0, 46.17]], "sites_fractional": [["Ga", 0.0008, 0.5068, 0.6092], ["Ga", 0.1659, 0.8388, 0.608], ["Ga", 0.0003, 0.0044, 0.6072], ["Ga", 0.1665, 0.3377, 0.6067], ["Ga", 0.3331, 0.6734, 0.6062], ["Ga", 0.3306, 0.1694, 0.6062], ["Ga", 0.4979, 0.5033, 0.6074], ["Ga", 0.663, 0.8359, 0.607], ["Ga", 0.4978, 0.0033, 0.6076], ["Ga", 0.6646, 0.3381, 0.6083], ["Ga", 0.8334, 0.6711, 0.608], ["Ga", 0.8328, 0.1721, 0.6086], ["N", 0.165, 0.6722, 0.5934], ["N", 0.3315, 0.0023, 0.5933], ["N", 0.1647, 0.1698, 0.5926], ["N", 0.3333, 0.5057, 0.5936], ["N", 0.499, 0.8388, 0.5925], ["N", 0.4975, 0.3365, 0.5936], ["N", 0.6665, 0.6699, 0.594], ["N", 0.8323, 0.0039, 0.5945], ["N", 0.6649, 0.1711, 0.5946], ["N", 0.8336, 0.504, 0.5944], ["N", 0.9989, 0.8362, 0.594], ["N", 0.9996, 0.3396, 0.5944], ["Ga", 0.166, 0.6673, 0.5516], ["Ga", 0.333, 0.9996, 0.5514], ["Ga", 0.1664, 0.1668, 0.551], ["Ga", 0.3335, 0.5008, 0.5514], ["Ga", 0.4998, 0.8341, 0.551], ["Ga", 0.4999, 0.3337, 0.5515], ["Ga", 0.6669, 0.6671, 0.5516], ["Ga", 0.8333, 0.0008, 0.5519], ["Ga", 0.6664, 0.1672, 0.552], ["Ga", 0.8339, 0.5006, 0.552], ["Ga", 0.0001, 0.8334, 0.5516], ["Ga", 0.9999, 0.3345, 0.552], ["N", 0.0, 0.5, 0.5376], ["N", 0.1667, 0.8333, 0.5376], ["N", 0.0, 0.0, 0.5376], ["N", 0.1667, 0.3333, 0.5376], ["N", 0.3333, 0.6667, 0.5376], ["N", 0.3333, 0.1667, 0.5376], ["N", 0.5, 0.5, 0.5376], ["N", 0.6667, 0.8333, 0.5376], ["N", 0.5, 0.0, 0.5376], ["N", 0.6667, 0.3333, 0.5376], ["N", 0.8333, 0.6667, 0.5376], ["N", 0.8333, 0.1667, 0.5376], ["Ga", 0.0, 0.5, 0.4952], ["Ga", 0.1667, 0.8333, 0.4952], ["Ga", 0.0, 0.0, 0.4952], ["Ga", 0.1667, 0.3333, 0.4952], ["Ga", 0.3333, 0.6667, 0.4952], ["Ga", 0.3333, 0.1667, 0.4952], ["Ga", 0.5, 0.5, 0.4952], ["Ga", 0.6667, 0.8333, 0.4952], ["Ga", 0.5, 0.0, 0.4952], ["Ga", 0.6667, 0.3333, 0.4952], ["Ga", 0.8333, 0.6667, 0.4952], ["Ga", 0.8333, 0.1667, 0.4952], ["N", 0.1667, 0.6667, 0.4813], ["N", 0.3333, 1.0, 0.4813], ["N", 0.1667, 0.1667, 0.4813], ["N", 0.3333, 0.5, 0.4813], ["N", 0.5, 0.8333, 0.4813], ["N", 0.5, 0.3333, 0.4813], ["N", 0.6667, 0.6667, 0.4813], ["N", 0.8333, 1.0, 0.4813], ["N", 0.6667, 0.1667, 0.4813], ["N", 0.8333, 0.5, 0.4813], ["N", 0.0, 0.8333, 0.4813], ["N", 1.0, 0.3333, 0.4813], ["Ga", 0.1667, 0.6667, 0.4389], ["Ga", 0.3333, 1.0, 0.4389], ["Ga", 0.1667, 0.1667, 0.4389], ["Ga", 0.3333, 0.5, 0.4389], ["Ga", 0.5, 0.8333, 0.4389], ["Ga", 0.5, 0.3333, 0.4389], ["Ga", 0.6667, 0.6667, 0.4389], ["Ga", 0.8333, 1.0, 0.4389], ["Ga", 0.6667, 0.1667, 0.4389], ["Ga", 0.8333, 0.5, 0.4389], ["Ga", 0.0, 0.8333, 0.4389], ["Ga", 1.0, 0.3333, 0.4389], ["N", 0.0, 0.5, 0.4251], ["N", 0.1667, 0.8333, 0.4251], ["N", 0.0, 0.0, 0.4251], ["N", 0.1667, 0.3333, 0.4251], ["N", 0.3333, 0.6667, 0.4251], ["N", 0.3333, 0.1667, 0.4251], ["N", 0.5, 0.5, 0.4251], ["N", 0.6667, 0.8333, 0.4251], ["N", 0.5, 0.0, 0.4251], ["N", 0.6667, 0.3333, 0.4251], ["N", 0.8333, 0.6667, 0.4251], ["N", 0.8333, 0.1667, 0.4251], ["Ga", 0.0, 0.5, 0.3827], ["Ga", 0.1667, 0.8333, 0.3827], ["Ga", 0.0, 0.0, 0.3827], ["Ga", 0.1667, 0.3333, 0.3827], ["Ga", 0.3333, 0.6667, 0.3827], ["Ga", 0.3333, 0.1667, 0.3827], ["Ga", 0.5, 0.5, 0.3827], ["Ga", 0.6667, 0.8333, 0.3827], ["Ga", 0.5, 0.0, 0.3827], ["Ga", 0.6667, 0.3333, 0.3827], ["Ga", 0.8333, 0.6667, 0.3827], ["Ga", 0.8333, 0.1667, 0.3827], ["N", 0.1667, 0.6667, 0.3688], ["N", 0.3333, 1.0, 0.3688], ["N", 0.1667, 0.1667, 0.3688], ["N", 0.3333, 0.5, 0.3688], ["N", 0.5, 0.8333, 0.3688], ["N", 0.5, 0.3333, 0.3688], ["N", 0.6667, 0.6667, 0.3688], ["N", 0.8333, 1.0, 0.3688], ["N", 0.6667, 0.1667, 0.3688], ["N", 0.8333, 0.5, 0.3688], ["N", 0.0, 0.8333, 0.3688], ["N", 1.0, 0.3333, 0.3688], ["H", 0.3333, 1.0, 0.3467], ["H", 0.1667, 0.1667, 0.3467], ["H", 0.3333, 0.5, 0.3467], ["H", 0.5, 0.8333, 0.3467], ["H", 0.6667, 0.6667, 0.3467], ["H", 0.6667, 0.1667, 0.3467], ["H", 0.8333, 0.5, 0.3467], ["H", 0.0, 0.8333, 0.3467], ["H", 1.0, 0.3333, 0.3467], ["Ga", 0.9942, 0.4977, 0.0002], ["Ga", 0.1648, 0.8312, 0.9995], ["Ga", 0.9959, 0.9963, 0.0066], ["Ga", 0.1621, 0.334, 0.9984], ["Ga", 0.3287, 0.664, 0.9996], ["Ga", 0.3315, 0.1627, 0.0004], ["Ga", 0.4959, 0.4955, 0.0007], ["Ga", 0.66, 0.8266, 0.0002], ["Ga", 0.4943, 0.9986, 0.0001], ["Ga", 0.6599, 0.3279, 0.0007], ["Ga", 0.8242, 0.6592, 0.9998], ["Ga", 0.8257, 0.1648, 0.0], ["N", 0.161, 0.664, 0.014], ["N", 0.3282, 0.997, 0.015], ["N", 0.163, 0.1663, 0.0128], ["N", 0.3294, 0.4969, 0.0137], ["N", 0.4954, 0.8314, 0.0132], ["N", 0.4955, 0.3293, 0.0148], ["N", 0.6621, 0.6623, 0.015], ["N", 0.8283, 0.997, 0.0133], ["N", 0.6607, 0.1633, 0.015], ["N", 0.8281, 0.4953, 0.0141], ["N", 0.9936, 0.8275, 0.0134], ["N", 0.994, 0.3297, 0.0136], ["Ga", 0.1662, 0.6663, 0.056], ["Ga", 0.3332, 0.9998, 0.0564], ["Ga", 0.1683, 0.1688, 0.0564], ["Ga", 0.3332, 0.5, 0.0559], ["Ga", 0.499, 0.8332, 0.0558], ["Ga", 0.5001, 0.3332, 0.0565], ["Ga", 0.6662, 0.6658, 0.0565], ["Ga", 0.831, 0.9997, 0.0567], ["Ga", 0.6656, 0.1664, 0.0565], ["Ga", 0.8328, 0.499, 0.0562], ["Ga", 0.9995, 0.8307, 0.0566], ["Ga", 0.9994, 0.3331, 0.0558], ["N", 0.0, 0.5, 0.0701], ["N", 0.1667, 0.8333, 0.0701], ["N", 0.0, 0.0, 0.0701], ["N", 0.1667, 0.3333, 0.0701], ["N", 0.3333, 0.6667, 0.0701], ["N", 0.3333, 0.1667, 0.0701], ["N", 0.5, 0.5, 0.0701], ["N", 0.6667, 0.8333, 0.0701], ["N", 0.5, 0.0, 0.0701], ["N", 0.6667, 0.3333, 0.0701], ["N", 0.8333, 0.6667, 0.0701], ["N", 0.8333, 0.1667, 0.0701], ["Ga", 0.0, 0.5, 0.1125], ["Ga", 0.1667, 0.8333, 0.1125], ["Ga", 0.0, 0.0, 0.1125], ["Ga", 0.1667, 0.3333, 0.1125], ["Ga", 0.3333, 0.6667, 0.1125], ["Ga", 0.3333, 0.1667, 0.1125], ["Ga", 0.5, 0.5, 0.1125], ["Ga", 0.6667, 0.8333, 0.1125], ["Ga", 0.5, 0.0, 0.1125], ["Ga", 0.6667, 0.3333, 0.1125], ["Ga", 0.8333, 0.6667, 0.1125], ["Ga", 0.8333, 0.1667, 0.1125], ["N", 0.1667, 0.6667, 0.1264], ["N", 0.3333, 1.0, 0.1264], ["N", 0.1667, 0.1667, 0.1264], ["N", 0.3333, 0.5, 0.1264], ["N", 0.5, 0.8333, 0.1264], ["N", 0.5, 0.3333, 0.1264], ["N", 0.6667, 0.6667, 0.1264], ["N", 0.8333, 1.0, 0.1264], ["N", 0.6667, 0.1667, 0.1264], ["N", 0.8333, 0.5, 0.1264], ["N", 0.0, 0.8333, 0.1264], ["N", 1.0, 0.3333, 0.1264], ["Ga", 0.1667, 0.6667, 0.1688], ["Ga", 0.3333, 1.0, 0.1688], ["Ga", 0.1667, 0.1667, 0.1688], ["Ga", 0.3333, 0.5, 0.1688], ["Ga", 0.5, 0.8333, 0.1688], ["Ga", 0.5, 0.3333, 0.1688], ["Ga", 0.6667, 0.6667, 0.1688], ["Ga", 0.8333, 1.0, 0.1688], ["Ga", 0.6667, 0.1667, 0.1688], ["Ga", 0.8333, 0.5, 0.1688], ["Ga", 0.0, 0.8333, 0.1688], ["Ga", 1.0, 0.3333, 0.1688], ["N", 0.0, 0.5, 0.1826], ["N", 0.1667, 0.8333, 0.1826], ["N", 0.0, 0.0, 0.1826], ["N", 0.1667, 0.3333, 0.1826], ["N", 0.3333, 0.6667, 0.1826], ["N", 0.3333, 0.1667, 0.1826], ["N", 0.5, 0.5, 0.1826], ["N", 0.6667, 0.8333, 0.1826], ["N", 0.5, 0.0, 0.1826], ["N", 0.6667, 0.3333, 0.1826], ["N", 0.8333, 0.6667, 0.1826], ["N", 0.8333, 0.1667, 0.1826], ["Ga", 0.0, 0.5, 0.225], ["Ga", 0.1667, 0.8333, 0.225], ["Ga", 0.0, 0.0, 0.225], ["Ga", 0.1667, 0.3333, 0.225], ["Ga", 0.3333, 0.6667, 0.225], ["Ga", 0.3333, 0.1667, 0.225], ["Ga", 0.5, 0.5, 0.225], ["Ga", 0.6667, 0.8333, 0.225], ["Ga", 0.5, 0.0, 0.225], ["Ga", 0.6667, 0.3333, 0.225], ["Ga", 0.8333, 0.6667, 0.225], ["Ga", 0.8333, 0.1667, 0.225], ["N", 0.1667, 0.6667, 0.2389], ["N", 0.3333, 1.0, 0.2389], ["N", 0.1667, 0.1667, 0.2389], ["N", 0.3333, 0.5, 0.2389], ["N", 0.5, 0.8333, 0.2389], ["N", 0.5, 0.3333, 0.2389], ["N", 0.6667, 0.6667, 0.2389], ["N", 0.8333, 1.0, 0.2389], ["N", 0.6667, 0.1667, 0.2389], ["N", 0.8333, 0.5, 0.2389], ["N", 0.0, 0.8333, 0.2389], ["N", 1.0, 0.3333, 0.2389], ["H", 0.3333, 1.0, 0.261], ["H", 0.1667, 0.1667, 0.261], ["H", 0.3333, 0.5, 0.261], ["H", 0.5, 0.8333, 0.261], ["H", 0.6667, 0.6667, 0.261], ["H", 0.6667, 0.1667, 0.261], ["H", 0.8333, 0.5, 0.261], ["H", 0.0, 0.8333, 0.261], ["H", 1.0, 0.3333, 0.261], ["O", 0.3018, 0.3112, 0.6941], ["O", 0.198, 0.0185, 0.9106], ["Ti", 0.9955, 0.0613, 0.8473], ["O", 0.1818, 0.1681, 0.8565], ["O", 0.9986, 0.1519, 0.6908], ["Ti", 0.7746, 0.1843, 0.8809], ["O", 0.5057, 0.4804, 0.9612], ["Ti", 0.4763, 0.0031, 0.7646], ["O", 0.2832, 0.568, 0.7518], ["O", 0.911, 0.3713, 0.857], ["O", 0.9886, 0.5624, 0.7467], ["O", 0.0315, 0.5555, 0.6481], ["O", 0.1448, 0.9767, 0.8131], ["O", 0.5742, 0.518, 0.6991], ["Hf", 0.0581, 0.7949, 0.7479], ["O", 0.4496, 0.813, 0.8606], ["O", 0.3186, 0.148, 0.6459], ["O", 0.3283, 0.697, 0.6458], ["O", 0.4039, 0.5342, 0.8566], ["O", 0.3452, 0.8533, 0.6916], ["Ti", 0.7435, 0.7756, 0.7385], ["O", 0.4889, 0.0238, 0.9607], ["Ti", 0.6472, 0.6595, 0.9388], ["O", 0.8606, 0.738, 0.7563], ["O", 0.6387, 0.4732, 0.9158], ["O", 0.6478, 0.0809, 0.7819], ["Hf", 0.8123, 0.4825, 0.9345], ["O", 0.7808, 0.9357, 0.7581], ["Ti", 0.0203, 0.5407, 0.8772], ["Ti", 0.3135, 0.1716, 0.7226], ["O", 0.6513, 0.7887, 0.9619], ["Ti", 0.6497, 0.1431, 0.9393], ["O", 0.3207, 0.2479, 0.8032], ["O", 0.2935, 0.6442, 0.9607], ["O", 0.1833, 0.3267, 0.6458], ["Hf", 0.4453, 0.6917, 0.8284], ["O", 0.9373, 0.8878, 0.859], ["Ti", 0.4282, 0.5046, 0.6823], ["O", 0.3667, 0.9783, 0.7973], ["O", 0.1282, 0.5189, 0.9033], ["O", 0.3445, 0.1723, 0.9607], ["Ti", 0.473, 0.9592, 0.8805], ["Ti", 0.3218, 0.3534, 0.8336], ["O", 0.0469, 0.7537, 0.7044], ["O", 0.1781, 0.862, 0.9611], ["O", 0.4259, 0.1289, 0.7531], ["Ti", 0.8407, 0.164, 0.6849], ["O", 0.6273, 0.8391, 0.6455], ["Ti", 0.1522, 0.5038, 0.9428], ["Hf", 0.1392, 0.595, 0.7775], ["O", 0.8855, 0.3213, 0.7062], ["O", 0.646, 0.038, 0.9068], ["Ti", 0.3449, 0.7382, 0.7232], ["O", 0.0196, 0.0078, 0.647], ["Ti", 0.4715, 0.3205, 0.9371], ["Ti", 0.6957, 0.518, 0.6692], ["O", 0.7802, 0.1443, 0.9616], ["Ti", 0.1495, 0.1845, 0.6696], ["O", 0.6241, 0.8342, 0.8108], ["Ti", 0.5145, 0.5035, 0.8839], ["Ti", 0.2742, 0.0851, 0.7862], ["Ti", 0.3448, 0.032, 0.6701], ["O", 0.4774, 0.168, 0.9134], ["Ti", 0.3039, 0.9846, 0.9359], ["O", 0.2872, 0.7028, 0.8101], ["O", 0.4964, 0.8762, 0.7417], ["O", 0.5111, 0.5172, 0.6475], ["O", 0.8, 0.6262, 0.9606], ["O", 0.4489, 0.3338, 0.8562], ["O", 0.6865, 0.6142, 0.865], ["O", 0.1657, 0.8486, 0.6499], ["O", 0.1765, 0.0349, 0.6931], ["O", 0.9884, 0.5011, 0.959], ["Hf", 0.3277, 0.1492, 0.8815], ["O", 0.5666, 0.6331, 0.7511], ["O", 0.6635, 0.3753, 0.6469], ["O", 0.3398, 0.9957, 0.8586], ["O", 0.8028, 0.7751, 0.914], ["O", 0.8292, 0.8267, 0.7025], ["O", 0.9061, 0.1304, 0.8684], ["O", 0.37, 0.3327, 0.9079], ["O", 0.1579, 0.5881, 0.7002], ["O", 0.0029, 0.413, 0.7956], ["O", 0.2422, 0.7854, 0.7489], ["O", 0.9155, 0.6033, 0.8978], ["O", 0.3965, 0.5109, 0.8023], ["O", 0.6342, 0.1225, 0.8578], ["Ti", 0.7412, 0.9896, 0.7912], ["Ti", 0.5261, 0.868, 0.6712], ["O", 0.835, 0.688, 0.649], ["O", 0.6561, 0.3191, 0.9597], ["O", 0.4374, 0.1552, 0.6986], ["O", 0.5181, 0.6255, 0.9103], ["O", 0.1032, 0.6865, 0.8541], ["Ti", 0.1845, 0.6909, 0.6663], ["Hf", 0.9798, 0.8497, 0.6765], ["Hf", 0.2122, 0.8434, 0.8259], ["O", 0.8116, 0.5186, 0.6957], ["O", 0.08, 0.7326, 0.7914], ["O", 0.4476, 0.6817, 0.6951], ["O", 0.1434, 0.3531, 0.9594], ["O", 0.9107, 0.1074, 0.8129], ["O", 0.4775, 0.9982, 0.6481], ["Ti", 0.961, 0.5076, 0.7092], ["O", 0.1472, 0.3564, 0.8345], ["O", 0.1657, 0.0148, 0.7514], ["O", 0.3551, 0.8867, 0.9107], ["Ti", 0.4012, 0.4964, 0.7623], ["Ti", 0.8489, 0.7283, 0.882], ["Ti", 0.9764, 0.304, 0.8258], ["O", 0.7885, 0.3069, 0.9124], ["O", 0.6662, 0.0049, 0.6917], ["O", 0.3502, 0.3237, 0.7473], ["O", 0.8373, 0.1943, 0.6476]]}, "structure_after_r2scan": {"lattice_angstrom": [[9.567, 5.524, 0.0], [-9.567, 5.524, 0.0], [0.0, 0.0, 46.17]], "sites_fractional": [["Ga", 0.004, 0.5056, 0.6089], ["Ga", 0.1694, 0.8365, 0.6082], ["Ga", 0.0037, 0.0024, 0.6077], ["Ga", 0.1695, 0.335, 0.6075], ["Ga", 0.336, 0.6714, 0.6062], ["Ga", 0.3343, 0.1674, 0.6064], ["Ga", 0.5014, 0.5021, 0.6072], ["Ga", 0.6666, 0.8346, 0.6065], ["Ga", 0.5011, 0.0011, 0.6074], ["Ga", 0.6679, 0.3366, 0.6079], ["Ga", 0.8364, 0.6697, 0.6079], ["Ga", 0.8361, 0.1705, 0.6086], ["N", 0.1686, 0.6711, 0.5933], ["N", 0.3346, 0.0004, 0.5933], ["N", 0.1681, 0.1679, 0.593], ["N", 0.3356, 0.5033, 0.5939], ["N", 0.5017, 0.837, 0.5925], ["N", 0.5004, 0.3351, 0.5936], ["N", 0.6696, 0.6684, 0.5938], ["N", 0.8365, 0.003, 0.5945], ["N", 0.6683, 0.1694, 0.5946], ["N", 0.8366, 0.5031, 0.5943], ["N", 0.0025, 0.8349, 0.5941], ["N", 0.0031, 0.3381, 0.5947], ["Ga", 0.1665, 0.6673, 0.5515], ["Ga", 0.3333, 0.9994, 0.5514], ["Ga", 0.1667, 0.1667, 0.5513], ["Ga", 0.3336, 0.5003, 0.5516], ["Ga", 0.5, 0.834, 0.551], ["Ga", 0.5001, 0.3335, 0.5515], ["Ga", 0.6673, 0.6669, 0.5516], ["Ga", 0.8341, 0.0008, 0.5519], ["Ga", 0.6669, 0.167, 0.552], ["Ga", 0.8342, 0.5006, 0.5519], ["Ga", 0.0005, 0.8334, 0.5517], ["Ga", 0.0005, 0.3344, 0.5521], ["N", 0.0, 0.5, 0.5376], ["N", 0.1667, 0.8333, 0.5376], ["N", 0.0, 0.0, 0.5376], ["N", 0.1667, 0.3333, 0.5376], ["N", 0.3333, 0.6667, 0.5376], ["N", 0.3333, 0.1667, 0.5376], ["N", 0.5, 0.5, 0.5376], ["N", 0.6667, 0.8333, 0.5376], ["N", 0.5, 0.0, 0.5376], ["N", 0.6667, 0.3333, 0.5376], ["N", 0.8333, 0.6667, 0.5376], ["N", 0.8333, 0.1667, 0.5376], ["Ga", 0.0, 0.5, 0.4952], ["Ga", 0.1667, 0.8333, 0.4952], ["Ga", 0.0, 0.0, 0.4952], ["Ga", 0.1667, 0.3333, 0.4952], ["Ga", 0.3333, 0.6667, 0.4952], ["Ga", 0.3333, 0.1667, 0.4952], ["Ga", 0.5, 0.5, 0.4952], ["Ga", 0.6667, 0.8333, 0.4952], ["Ga", 0.5, 0.0, 0.4952], ["Ga", 0.6667, 0.3333, 0.4952], ["Ga", 0.8333, 0.6667, 0.4952], ["Ga", 0.8333, 0.1667, 0.4952], ["N", 0.1667, 0.6667, 0.4813], ["N", 0.3333, 1.0, 0.4813], ["N", 0.1667, 0.1667, 0.4813], ["N", 0.3333, 0.5, 0.4813], ["N", 0.5, 0.8333, 0.4813], ["N", 0.5, 0.3333, 0.4813], ["N", 0.6667, 0.6667, 0.4813], ["N", 0.8333, 1.0, 0.4813], ["N", 0.6667, 0.1667, 0.4813], ["N", 0.8333, 0.5, 0.4813], ["N", 0.0, 0.8333, 0.4813], ["N", 1.0, 0.3333, 0.4813], ["Ga", 0.1667, 0.6667, 0.4389], ["Ga", 0.3333, 1.0, 0.4389], ["Ga", 0.1667, 0.1667, 0.4389], ["Ga", 0.3333, 0.5, 0.4389], ["Ga", 0.5, 0.8333, 0.4389], ["Ga", 0.5, 0.3333, 0.4389], ["Ga", 0.6667, 0.6667, 0.4389], ["Ga", 0.8333, 1.0, 0.4389], ["Ga", 0.6667, 0.1667, 0.4389], ["Ga", 0.8333, 0.5, 0.4389], ["Ga", 0.0, 0.8333, 0.4389], ["Ga", 1.0, 0.3333, 0.4389], ["N", 0.0, 0.5, 0.4251], ["N", 0.1667, 0.8333, 0.4251], ["N", 0.0, 0.0, 0.4251], ["N", 0.1667, 0.3333, 0.4251], ["N", 0.3333, 0.6667, 0.4251], ["N", 0.3333, 0.1667, 0.4251], ["N", 0.5, 0.5, 0.4251], ["N", 0.6667, 0.8333, 0.4251], ["N", 0.5, 0.0, 0.4251], ["N", 0.6667, 0.3333, 0.4251], ["N", 0.8333, 0.6667, 0.4251], ["N", 0.8333, 0.1667, 0.4251], ["Ga", 0.0, 0.5, 0.3827], ["Ga", 0.1667, 0.8333, 0.3827], ["Ga", 0.0, 0.0, 0.3827], ["Ga", 0.1667, 0.3333, 0.3827], ["Ga", 0.3333, 0.6667, 0.3827], ["Ga", 0.3333, 0.1667, 0.3827], ["Ga", 0.5, 0.5, 0.3827], ["Ga", 0.6667, 0.8333, 0.3827], ["Ga", 0.5, 0.0, 0.3827], ["Ga", 0.6667, 0.3333, 0.3827], ["Ga", 0.8333, 0.6667, 0.3827], ["Ga", 0.8333, 0.1667, 0.3827], ["N", 0.1667, 0.6667, 0.3688], ["N", 0.3333, 1.0, 0.3688], ["N", 0.1667, 0.1667, 0.3688], ["N", 0.3333, 0.5, 0.3688], ["N", 0.5, 0.8333, 0.3688], ["N", 0.5, 0.3333, 0.3688], ["N", 0.6667, 0.6667, 0.3688], ["N", 0.8333, 1.0, 0.3688], ["N", 0.6667, 0.1667, 0.3688], ["N", 0.8333, 0.5, 0.3688], ["N", 0.0, 0.8333, 0.3688], ["N", 1.0, 0.3333, 0.3688], ["H", 0.3333, 1.0, 0.3467], ["H", 0.1667, 0.1667, 0.3467], ["H", 0.3333, 0.5, 0.3467], ["H", 0.5, 0.8333, 0.3467], ["H", 0.6667, 0.6667, 0.3467], ["H", 0.6667, 0.1667, 0.3467], ["H", 0.8333, 0.5, 0.3467], ["H", 0.0, 0.8333, 0.3467], ["H", 1.0, 0.3333, 0.3467], ["Ga", 0.9977, 0.4989, 0.0002], ["Ga", 0.1691, 0.8327, 0.9992], ["Ga", 0.9984, 0.9974, 0.0059], ["Ga", 0.1649, 0.3345, 0.9987], ["Ga", 0.331, 0.6643, 0.9994], ["Ga", 0.3351, 0.1637, 0.0001], ["Ga", 0.4996, 0.4964, 0.0004], ["Ga", 0.6628, 0.8266, 0.9997], ["Ga", 0.4979, 0.9998, 1.0], ["Ga", 0.664, 0.3291, 0.0003], ["Ga", 0.8276, 0.6599, 0.9993], ["Ga", 0.8293, 0.1659, 0.9999], ["N", 0.1642, 0.6651, 0.014], ["N", 0.3319, 0.9983, 0.0148], ["N", 0.1663, 0.1667, 0.0127], ["N", 0.333, 0.4978, 0.0136], ["N", 0.4982, 0.8318, 0.013], ["N", 0.4992, 0.3303, 0.0146], ["N", 0.6655, 0.6629, 0.0148], ["N", 0.8306, 0.9975, 0.0133], ["N", 0.6641, 0.1645, 0.0148], ["N", 0.8312, 0.4963, 0.014], ["N", 0.9973, 0.829, 0.0129], ["N", 0.9972, 0.331, 0.0137], ["Ga", 0.1665, 0.6664, 0.0559], ["Ga", 0.3336, 0.9999, 0.0563], ["Ga", 0.1686, 0.1688, 0.0563], ["Ga", 0.3337, 0.5002, 0.0558], ["Ga", 0.4992, 0.8331, 0.0556], ["Ga", 0.5006, 0.3334, 0.0563], ["Ga", 0.6664, 0.6658, 0.0563], ["Ga", 0.8312, 0.9998, 0.0565], ["Ga", 0.6658, 0.1666, 0.0564], ["Ga", 0.833, 0.4991, 0.0561], ["Ga", 0.9997, 0.8308, 0.0563], ["Ga", 0.9997, 0.3334, 0.0559], ["N", 0.0, 0.5, 0.0701], ["N", 0.1667, 0.8333, 0.0701], ["N", 0.0, 0.0, 0.0701], ["N", 0.1667, 0.3333, 0.0701], ["N", 0.3333, 0.6667, 0.0701], ["N", 0.3333, 0.1667, 0.0701], ["N", 0.5, 0.5, 0.0701], ["N", 0.6667, 0.8333, 0.0701], ["N", 0.5, 0.0, 0.0701], ["N", 0.6667, 0.3333, 0.0701], ["N", 0.8333, 0.6667, 0.0701], ["N", 0.8333, 0.1667, 0.0701], ["Ga", 0.0, 0.5, 0.1125], ["Ga", 0.1667, 0.8333, 0.1125], ["Ga", 0.0, 0.0, 0.1125], ["Ga", 0.1667, 0.3333, 0.1125], ["Ga", 0.3333, 0.6667, 0.1125], ["Ga", 0.3333, 0.1667, 0.1125], ["Ga", 0.5, 0.5, 0.1125], ["Ga", 0.6667, 0.8333, 0.1125], ["Ga", 0.5, 0.0, 0.1125], ["Ga", 0.6667, 0.3333, 0.1125], ["Ga", 0.8333, 0.6667, 0.1125], ["Ga", 0.8333, 0.1667, 0.1125], ["N", 0.1667, 0.6667, 0.1264], ["N", 0.3333, 1.0, 0.1264], ["N", 0.1667, 0.1667, 0.1264], ["N", 0.3333, 0.5, 0.1264], ["N", 0.5, 0.8333, 0.1264], ["N", 0.5, 0.3333, 0.1264], ["N", 0.6667, 0.6667, 0.1264], ["N", 0.8333, 1.0, 0.1264], ["N", 0.6667, 0.1667, 0.1264], ["N", 0.8333, 0.5, 0.1264], ["N", 0.0, 0.8333, 0.1264], ["N", 1.0, 0.3333, 0.1264], ["Ga", 0.1667, 0.6667, 0.1688], ["Ga", 0.3333, 1.0, 0.1688], ["Ga", 0.1667, 0.1667, 0.1688], ["Ga", 0.3333, 0.5, 0.1688], ["Ga", 0.5, 0.8333, 0.1688], ["Ga", 0.5, 0.3333, 0.1688], ["Ga", 0.6667, 0.6667, 0.1688], ["Ga", 0.8333, 1.0, 0.1688], ["Ga", 0.6667, 0.1667, 0.1688], ["Ga", 0.8333, 0.5, 0.1688], ["Ga", 0.0, 0.8333, 0.1688], ["Ga", 1.0, 0.3333, 0.1688], ["N", 0.0, 0.5, 0.1826], ["N", 0.1667, 0.8333, 0.1826], ["N", 0.0, 0.0, 0.1826], ["N", 0.1667, 0.3333, 0.1826], ["N", 0.3333, 0.6667, 0.1826], ["N", 0.3333, 0.1667, 0.1826], ["N", 0.5, 0.5, 0.1826], ["N", 0.6667, 0.8333, 0.1826], ["N", 0.5, 0.0, 0.1826], ["N", 0.6667, 0.3333, 0.1826], ["N", 0.8333, 0.6667, 0.1826], ["N", 0.8333, 0.1667, 0.1826], ["Ga", 0.0, 0.5, 0.225], ["Ga", 0.1667, 0.8333, 0.225], ["Ga", 0.0, 0.0, 0.225], ["Ga", 0.1667, 0.3333, 0.225], ["Ga", 0.3333, 0.6667, 0.225], ["Ga", 0.3333, 0.1667, 0.225], ["Ga", 0.5, 0.5, 0.225], ["Ga", 0.6667, 0.8333, 0.225], ["Ga", 0.5, 0.0, 0.225], ["Ga", 0.6667, 0.3333, 0.225], ["Ga", 0.8333, 0.6667, 0.225], ["Ga", 0.8333, 0.1667, 0.225], ["N", 0.1667, 0.6667, 0.2389], ["N", 0.3333, 1.0, 0.2389], ["N", 0.1667, 0.1667, 0.2389], ["N", 0.3333, 0.5, 0.2389], ["N", 0.5, 0.8333, 0.2389], ["N", 0.5, 0.3333, 0.2389], ["N", 0.6667, 0.6667, 0.2389], ["N", 0.8333, 1.0, 0.2389], ["N", 0.6667, 0.1667, 0.2389], ["N", 0.8333, 0.5, 0.2389], ["N", 0.0, 0.8333, 0.2389], ["N", 1.0, 0.3333, 0.2389], ["H", 0.3333, 1.0, 0.261], ["H", 0.1667, 0.1667, 0.261], ["H", 0.3333, 0.5, 0.261], ["H", 0.5, 0.8333, 0.261], ["H", 0.6667, 0.6667, 0.261], ["H", 0.6667, 0.1667, 0.261], ["H", 0.8333, 0.5, 0.261], ["H", 0.0, 0.8333, 0.261], ["H", 1.0, 0.3333, 0.261], ["O", 0.3079, 0.298, 0.6944], ["O", 0.2144, 0.0163, 0.9101], ["Ti", 0.0099, 0.061, 0.8509], ["O", 0.1995, 0.1629, 0.8564], ["O", 0.0014, 0.1394, 0.6918], ["Ti", 0.791, 0.1823, 0.8816], ["O", 0.5153, 0.481, 0.961], ["Ti", 0.5232, 0.0172, 0.7649], ["O", 0.3034, 0.5536, 0.7507], ["O", 0.9276, 0.364, 0.8561], ["O", 0.9941, 0.5471, 0.7469], ["O", 0.0376, 0.5502, 0.6478], ["O", 0.1838, 0.9611, 0.8132], ["O", 0.579, 0.4985, 0.6987], ["Hf", 0.0754, 0.7819, 0.7484], ["O", 0.4433, 0.8124, 0.8544], ["O", 0.3275, 0.1414, 0.646], ["O", 0.3341, 0.6906, 0.6459], ["O", 0.4139, 0.5283, 0.8566], ["O", 0.3558, 0.8403, 0.6921], ["Ti", 0.766, 0.7697, 0.7396], ["O", 0.4994, 0.0242, 0.9605], ["Ti", 0.6561, 0.6597, 0.9383], ["O", 0.8802, 0.7287, 0.7576], ["O", 0.6488, 0.4732, 0.9154], ["O", 0.6931, 0.0883, 0.7828], ["Hf", 0.8227, 0.4841, 0.9338], ["O", 0.8093, 0.933, 0.7587], ["Ti", 0.0303, 0.534, 0.8765], ["Ti", 0.3276, 0.1607, 0.7228], ["O", 0.6583, 0.7882, 0.9616], ["Ti", 0.6593, 0.1444, 0.9387], ["O", 0.337, 0.2347, 0.8031], ["O", 0.2968, 0.6418, 0.9605], ["O", 0.1866, 0.3162, 0.6464], ["Hf", 0.4648, 0.6809, 0.8272], ["O", 0.9524, 0.8832, 0.8586], ["Ti", 0.4346, 0.4905, 0.6821], ["O", 0.4031, 0.9654, 0.796], ["O", 0.1318, 0.5095, 0.9036], ["O", 0.3547, 0.1717, 0.9607], ["Ti", 0.4882, 0.9566, 0.8786], ["Ti", 0.339, 0.345, 0.8321], ["O", 0.062, 0.7462, 0.7044], ["O", 0.1916, 0.8596, 0.9607], ["O", 0.4556, 0.1304, 0.7541], ["Ti", 0.8438, 0.1508, 0.6852], ["O", 0.6348, 0.833, 0.6451], ["Ti", 0.1553, 0.4996, 0.9431], ["Hf", 0.1544, 0.5779, 0.7756], ["O", 0.8858, 0.3053, 0.707], ["O", 0.6583, 0.0379, 0.907], ["Ti", 0.3638, 0.7293, 0.7232], ["O", 0.0277, 0.9994, 0.6474], ["Ti", 0.4826, 0.3199, 0.9374], ["Ti", 0.7058, 0.5104, 0.6691], ["O", 0.7911, 0.1497, 0.9614], ["Ti", 0.1527, 0.1746, 0.6705], ["O", 0.6466, 0.8264, 0.811], ["Ti", 0.5246, 0.4998, 0.8837], ["Ti", 0.3044, 0.0728, 0.7863], ["Ti", 0.3495, 0.0221, 0.6693], ["O", 0.4937, 0.1698, 0.9142], ["Ti", 0.319, 0.9812, 0.9356], ["O", 0.3044, 0.6776, 0.8076], ["O", 0.5095, 0.872, 0.7435], ["O", 0.5167, 0.5105, 0.6472], ["O", 0.8088, 0.6269, 0.9601], ["O", 0.4672, 0.3321, 0.8561], ["O", 0.6947, 0.6165, 0.8643], ["O", 0.1738, 0.8423, 0.6501], ["O", 0.1838, 0.0258, 0.6933], ["O", 0.9931, 0.4996, 0.9592], ["Hf", 0.3456, 0.149, 0.8814], ["O", 0.5879, 0.627, 0.7503], ["O", 0.6702, 0.3672, 0.6468], ["O", 0.3645, 0.0004, 0.8587], ["O", 0.8121, 0.7733, 0.9134], ["O", 0.8409, 0.8143, 0.7032], ["O", 0.9232, 0.1254, 0.8737], ["O", 0.382, 0.3303, 0.9078], ["O", 0.1626, 0.5707, 0.6997], ["O", 0.0135, 0.3931, 0.7928], ["O", 0.2448, 0.7531, 0.7466], ["O", 0.9233, 0.5983, 0.8963], ["O", 0.4222, 0.5015, 0.802], ["O", 0.6543, 0.1147, 0.857], ["Ti", 0.7695, 0.9824, 0.7923], ["Ti", 0.5313, 0.8581, 0.6706], ["O", 0.8428, 0.6814, 0.6489], ["O", 0.6653, 0.3218, 0.9594], ["O", 0.4459, 0.1413, 0.6987], ["O", 0.5273, 0.6239, 0.91], ["O", 0.1256, 0.6762, 0.8536], ["Ti", 0.1891, 0.6795, 0.6672], ["Hf", 0.9914, 0.8398, 0.6766], ["Hf", 0.2517, 0.8288, 0.8254], ["O", 0.8248, 0.513, 0.6951], ["O", 0.1081, 0.721, 0.7914], ["O", 0.4586, 0.6702, 0.6946], ["O", 0.1472, 0.3496, 0.9596], ["O", 0.9312, 0.099, 0.8162], ["O", 0.4813, 0.989, 0.6478], ["Ti", 0.9676, 0.4926, 0.7095], ["O", 0.164, 0.3486, 0.8329], ["O", 0.192, 0.0021, 0.7518], ["O", 0.373, 0.8877, 0.9098], ["Ti", 0.4233, 0.4876, 0.7616], ["Ti", 0.858, 0.7249, 0.8814], ["Ti", 0.9931, 0.2988, 0.8244], ["O", 0.7987, 0.3076, 0.9119], ["O", 0.6696, 0.9933, 0.6921], ["O", 0.3702, 0.3155, 0.747], ["O", 0.8432, 0.1835, 0.6479]]}, "definitions": "The barrier for holes is the channel's valence edge less the insulator's, and that for electrons is the insulator's conduction edge less the channel's. By our own rule, the glass's valence edge passes over one filled level for every 20 anions, which in oxides usually puts it 0.2 to 0.7 eV under the highest, and with nitrogen can put it further. Its conduction edge passes over up to as many empty levels that are spread over fewer than ten atoms.", "run_times": ["r²SCAN and HSE06 on the channel's crystal (4 atoms): 11 s on 16 vCPUs (Intel Xeon).", "melt, quench and vibrations of the glass with PET-MAD, 6 runs (105 atoms): 1,801 to 2,863 s each on 4 vCPUs (AMD EPYC).", "r²SCAN relaxation of the glass in the DFT code, 6 runs (105 atoms): 238 to 705 s each on 16 vCPUs (AMD EPYC, Intel Xeon).", "levels of the glass in the DFT code, once with HSE06 and twice with dielectric-dependent PBE0, 6 runs (105 atoms): 349 to 1,155 s each on 16 vCPUs (AMD EPYC, Intel Xeon).", "melt and quench of the insulator on the channel with PET-MAD, 10 runs (282 atoms): 697 to 2,134 s each on 16 vCPUs (AMD EPYC, Intel Xeon).", "r²SCAN relaxation of the stack in the DFT code, 10 runs (372 atoms): 369 to 894 s each on 16 vCPUs (AMD EPYC)."]}